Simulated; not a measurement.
{"formula": "Sc3GeN", "space_group": "Cmcm", "property": "electric field gradients and quadrupole couplings", "method": {"name": "r²SCAN", "program": "dft", "known_error": "In our tests on 74 crystals, 83 quadrupole couplings of various elements lay typically 10% from the measured ones, and within 25% four times in five, though small ones can be far off."}, "notes": ["The gradients are for atoms at rest. Vzz is the tensor's principal value of largest size. A coupling is the size of eQVzz/h, for the isotope's tabulated quadrupole moment Q (Stone, IAEA, INDC(NDS)-0833, 2021). A site's number counts its element's sites in the structure's order."], "caution": "Some of these results are doubtful; see the notes after them.", "structure": {"cell": {"a": 3.371, "b": 11.435, "c": 8.673}, "sites": [["Sc", "4c", 0, 0.0463, 0.25], ["Sc", "8f", 0, 0.3758, 0.0466], ["Ge", "4c", 0, 0.7464, 0.25], ["N", "4a", 0, 0, 0]], "relaxed_in": "r²SCAN", "starting_structure": "a calculated one from the Alexandria database"}, "values": {"sites": {"Sc1": {"Vzz_1e21_V_per_m2": 5.89, "asymmetry": 0.4, "Vzz_axis": "along b", "isotope": "45Sc", "quadrupole_coupling_size_MHz": 31.3, "highest_NQR_line_MHz": 6.6}, "Sc2": {"Vzz_1e21_V_per_m2": 1.24, "asymmetry": 0.15, "Vzz_axis": "at 88° to its shortest bond (to N)", "isotope": "45Sc", "quadrupole_coupling_size_MHz": 6.6, "highest_NQR_line_MHz": 1.41}, "Ge": {"Vzz_1e21_V_per_m2": 10.9, "asymmetry": 0.28, "isotope": "73Ge", "quadrupole_coupling_size_MHz": 51.8, "highest_NQR_line_MHz": 8.58}, "N": {"Vzz_1e21_V_per_m2": -0.65, "asymmetry": 0.82, "isotope": "14N", "quadrupole_coupling_size_MHz": 0.32, "highest_NQR_line_MHz": 0.306}}}, "ground_state": {"method": "r²SCAN", "program": "dft", "energy_above_hull_meV_per_atom": 69, "magnetic_order": "none"}, "notes_on_the_results": {"notes": ["At Ge and N, a coarser mesh of k-points may change the gradient by up to a quarter, or by 0.04 × 10²¹ V/m² where it is small.", "Where the asymmetry is near 1, Vzz's sign and axis say little."]}, "run_times": {"this_property": ["r²SCAN single point with electric field gradients, 2 runs (10 atoms): 13 s (1,176 k-points) and 20 s (2,304 k-points) on 16 vCPUs (AMD EPYC)."]}}